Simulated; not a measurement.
{"subject": "A step of wet etching: the Si–N bond of Si(OH)₃–NH₂, attacked in water by water, with 1 further water molecule", "context": "The cluster is a free molecule that stands for one site of silicon nitride, with no lattice to hold it. The etchant is met in rinses and every aqueous bath. Clusters and etchants are crossed systematically, so this needn't be a workable etch, and one step's rate isn't a film's etch rate.", "cluster_smiles": "O[Si:1](O)(O)[NH2:2]", "etchant_smiles": "[OH2:3]", "numbered_atoms": "1 is the centre, 2 leaves it, and 3 or an atom like it attacks. Protons on N, O, S and halogens are free to move, so the names are of the starting forms.", "total_charge": 0, "method": {"search": "A learned potential (OrbMol-v2), with a correction for the solvent that we fitted to DFT, searched at random for the complexes, intermediates and saddles, with protons passing directly or by way of the other molecules. It kept only paths on which the named etchant breaks the named bond, though a water may bind the centre too, and which leave the cluster's other bonds whole. So an attack by another of the molecules, on another bond or on a capping group may be faster. Most of that search ran on a quicker network that we taught to copy the potential, which then refined the lowest. All structures are closed shells, so no path by way of radicals, or of the solid's own electrons and holes, was searched.", "structures_and_vibrations": "B3LYP-D4 in PySCF, in a C-PCM continuum of water with SMD's radii (but at least 2 Å for metals), then converged the lowest candidates, followed each saddle downhill to both its ends by relaxations in short steps, and gave the vibrations, by differences of its forces. Its basis is def2-SVP on H to F, and def2-TZVP on heavier atoms without the main groups' f functions, with diffuse functions on N, chalcogens and halogens. Every structure, vibration and energy here is from DFT or beyond. ", "energies": "Final energies are single points by PySCF, in the def2-TZVPD basis with density fitting, in SMD's continuum of water at 25 °C, with SMD18's radii for Br and I and at least 2 Å for each metal. Elements past Kr have def2's scalar-relativistic core potentials, and there is no other relativity, no spin–orbit coupling and no counterpoise correction. The second continuum is C-PCM, with 1.2 times the van der Waals radii (1.32 Å for H, and at least 2.4 Å for metals) and no surface tensions. The values in a vacuum are on the same structures. There most ions with two or more negative charges don't bind their last electrons, which only the basis holds in. CCSD(T) is a composite estimate of its basis limit in a vacuum, with ωB97M-V's solvation energy added: Hartree–Fock in quadruple zeta, MP2's correlation extrapolated from triple and quadruple zeta (both by PySCF), and Psi4's DLPNO-CCSD(T) less its local MP2 in triple zeta, with its normal cut-offs, but for a tight one on pairs and looser ones on triples. The bases are jun-cc-pV(n+d)Z for H, B to F and Al to Cl, cc-pwCVnZ for the d block, and aug-cc-pwCVnZ less its highest diffuse shell for the heavier p block, with core potentials from Cu on. The d block's outer cores and the heavier p block's d shells are correlated, and other cores are frozen. On 14 small reactions of ours, the local approximation was 0.014 eV (0.6% of their mean size) from canonical CCSD(T) on average, and at most 0.04 eV (3%), and bound every complex a little too weakly.", "charges_and_bond_orders": "Charges, Wiberg's bond orders (both in intrinsic atomic orbitals) and frontier levels are ωB97M-V's in SMD. Atoms are numbered by their lines in that point's own structure, and angles are in degrees.", "free_energies": "A free energy adds to each method's energy the zero-point and thermal terms of a rigid rotor and harmonic oscillator, with Grimme's free-rotor entropy for soft modes, at 1 mol/L. Each state is the lowest arrangement that was found for it, with no symmetry number or entropy of conformers, so values are for one bond. Changes of conformer and of hydrogen bonds, the moves of protons away from an intermediate's centre or within the reactants' and products' complexes, and a metal's uptake of water are all taken to be fast.", "barriers_and_rates": "The barrier is the largest rise in free energy along the path, from the separate reactants, their complex, or any intermediate that is reached before that rise's top. B3LYP-D4, with estimated thermal terms, judges which minima off the path are so reached. But where such a minimum seemed deep enough to raise the barrier, and its way in lay within about 30 kJ/mol of that top, ωB97M-V at 25 °C settles it for all methods. Every method's barrier is along the path that is lowest by ωB97M-V, which needn't be its own lowest. Rates are Eyring's, with no tunnelling or recrossing. The continuum is that of pure water at 25 °C at every temperature, which is a rough stand-in for a hot or concentrated bath, and its own entropy is counted in the energy. Bringing molecules together costs a gas's entropy here, so a barrier from the separate reactants probably grows too fast with temperature, by roughly 15 kJ/mol in 100 K, and these rates give no reliable activation energy."}, "known_errors": "These calculations missed their check against measurements, in every method. On 31 measured rates of molecules in water, ωB97M-V's barriers are 13 kJ/mol (17%) off on average, which is over a hundredfold in rate. It orders 49 of 53 clearly different pairs of molecules' rates rightly, but its differences are about as far off as the measured ones are large. Against 19 etch rates of Si, Ge and their compounds, each taken as one site's barrier, it's 27 kJ/mol (30%) off, and orders only 16 of 21 clear pairs rightly, so it doesn't predict selectivities. Its 22 activation energies are 30 kJ/mol (51%) too low on average. No molecule tested an oxidation, fluoride's attack on Si, or any bond of Si or Ge but Si–O, and nothing tested HfO₂, ZrO₂, a low-k film or any III–V compound but AlN. For Si–N bonds, ωB97M-V's barriers are 38 kJ/mol (40%) too low on average against six etch rates of silicon nitride, and they wrongly make it faster than silica in dilute HF. In our own tests, three new searches in place of the one, with an earlier and less thorough way of following them up, moved 102 barriers by 4 kJ/mol (6%) on average, 13 of them by over 10, and by at most 26. Converging and vibrating the structures again in a triple-zeta basis on every atom moved 21 smaller cases' barriers by 1.2 kJ/mol (1.4%) on average, and by at most 4. The forces leave out the grid's response. Adding it, on a finer grid, moved 34 structures' free energies by 0.3 kJ/mol on average (0.4% of a typical barrier), and by at most 3.", "separate_reactants": {"about": "The zero of every level is the cluster alone at 1 mol/L, and the etchant together with its waters at 27.7 mol/L, which is pure water's 55.3 shared among such clusters, each in the continuum.", "cluster": {"centre": "Si2", "centre's_charge": 1.91, "centre's_neighbours": [{"atoms": "Si2–N1", "group": "NH₂, which leaves", "length_ang": 1.694, "bond_order": 0.83, "charge": -1.07, "hydrogen_bonds_accepted": 0}, {"atoms": "Si2–O3", "group": "OH", "length_ang": 1.649, "bond_order": 0.73, "charge": -0.92, "hydrogen_bonds_accepted": 0, "angle_from_the_leaving_atom": 118}, {"atoms": "Si2–O4", "group": "OH", "length_ang": 1.646, "bond_order": 0.74, "charge": -0.92, "hydrogen_bonds_accepted": 0, "angle_from_the_leaving_atom": 104}, {"atoms": "Si2–O5", "group": "OH", "length_ang": 1.644, "bond_order": 0.73, "charge": -0.92, "hydrogen_bonds_accepted": 0, "angle_from_the_leaving_atom": 111}], "highest_filled_eV": -10.012, "lowest_empty_eV": 0.642}, "etchant_with_its_waters": {"molecules": "2 H₂O", "highest_filled_eV": -11.431}}, "mechanism": "associative: the centre takes a new group, and the bond breaks afterwards", "lowest_path_found": [{"point": "the reactants' complex", "molecules": "SiH₅NO₃ + 2 H₂O", "free_energy_at_25_C_kJ_per_mol": {"ωB97M-V": 13.6, "PBE0-D3(BJ)": 6.7, "r²SCAN-D4": 5.6, "LC-ωPBE-D3(BJ)": 14.5, "CCSD(T)": 16.1, "ωB97M-V in C-PCM": 11.5}, "energy_without_thermal_terms_by_ωB97M-V_kJ_per_mol": -35.3, "centre": "Si2", "centre's_charge": 1.91, "centre's_neighbours": [{"atoms": "Si2–N5", "group": "NH₂, which leaves", "length_ang": 1.72, "bond_order": 0.76, "charge": -1.04, "hydrogen_bonds_accepted": 1}, {"atoms": "Si2–O1", "group": "OH", "length_ang": 1.63, "bond_order": 0.78, "charge": -0.94, "hydrogen_bonds_accepted": 0, "angle_from_the_leaving_atom": 109}, {"atoms": "Si2–O3", "group": "OH", "length_ang": 1.642, "bond_order": 0.74, "charge": -0.92, "hydrogen_bonds_accepted": 0, "angle_from_the_leaving_atom": 104}, {"atoms": "Si2–O4", "group": "OH", "length_ang": 1.647, "bond_order": 0.74, "charge": -0.92, "hydrogen_bonds_accepted": 0, "angle_from_the_leaving_atom": 117}]}, {"point": "saddle 1", "what": "Between the two ends of its descents, Si2–O6 forms, H10 moves from O7 to O4 and H15 moves from O6 to O7.", "unstable_mode_per_cm": "933i", "that_mode_mostly_changes": ["O7–H10", "O4–H10"], "free_energy_at_25_C_kJ_per_mol": {"ωB97M-V": 67.7, "PBE0-D3(BJ)": 59.2, "r²SCAN-D4": 47.7, "LC-ωPBE-D3(BJ)": 64.4, "CCSD(T)": 76.0, "ωB97M-V in C-PCM": 72.3}, "energy_without_thermal_terms_by_ωB97M-V_kJ_per_mol": 14.3, "centre": "Si2", "centre's_charge": 1.85, "centre's_neighbours": [{"atoms": "Si2–N5", "group": "NH₃, which leaves", "length_ang": 1.923, "bond_order": 0.45, "charge": -0.77, "hydrogen_bonds_accepted": 0}, {"atoms": "Si2–O1", "group": "OH", "length_ang": 1.663, "bond_order": 0.71, "charge": -0.93, "hydrogen_bonds_accepted": 0, "angle_from_the_leaving_atom": 89}, {"atoms": "Si2–O3", "group": "OH", "length_ang": 1.663, "bond_order": 0.71, "charge": -0.92, "hydrogen_bonds_accepted": 0, "angle_from_the_leaving_atom": 89}, {"atoms": "Si2–O4", "group": "OH", "length_ang": 1.608, "bond_order": 0.88, "charge": -1.05, "hydrogen_bonds_accepted": 0, "angle_from_the_leaving_atom": 94}, {"atoms": "Si2–O6", "group": "OH₂", "length_ang": 2.029, "bond_order": 0.34, "charge": -0.73, "hydrogen_bonds_accepted": 0, "angle_from_the_leaving_atom": 176}], "other_changing_bonds": [{"atoms": "O4–H10", "length_ang": 1.193, "bond_order": 0.44}, {"atoms": "O6–H15", "length_ang": 1.046, "bond_order": 0.62}, {"atoms": "O7–H10", "length_ang": 1.234, "bond_order": 0.41}, {"atoms": "O7–H15", "length_ang": 1.494, "bond_order": 0.22}]}, {"point": "intermediate 1", "what": "an adduct", "molecules": "SiH₇NO₄ + H₂O", "free_energy_at_25_C_kJ_per_mol": {"ωB97M-V": -6.4, "PBE0-D3(BJ)": -6.4, "r²SCAN-D4": -12.5, "LC-ωPBE-D3(BJ)": -6.8, "CCSD(T)": -5.8, "ωB97M-V in C-PCM": -4.3}, "energy_without_thermal_terms_by_ωB97M-V_kJ_per_mol": -68.2, "centre": "Si2", "centre's_charge": 1.87, "centre's_neighbours": [{"atoms": "Si2–N5", "group": "NH₃, which leaves", "length_ang": 1.98, "bond_order": 0.41, "charge": -0.76, "hydrogen_bonds_accepted": 0}, {"atoms": "Si2–O1", "group": "OH", "length_ang": 1.68, "bond_order": 0.69, "charge": -0.93, "hydrogen_bonds_accepted": 0, "angle_from_the_leaving_atom": 85}, {"atoms": "Si2–O3", "group": "OH", "length_ang": 1.747, "bond_order": 0.6, "charge": -0.9, "hydrogen_bonds_accepted": 1, "angle_from_the_leaving_atom": 178}, {"atoms": "Si2–O4", "group": "OH", "length_ang": 1.674, "bond_order": 0.69, "charge": -0.93, "hydrogen_bonds_accepted": 0, "angle_from_the_leaving_atom": 85}, {"atoms": "Si2–O6", "group": "OH", "length_ang": 1.679, "bond_order": 0.69, "charge": -0.93, "hydrogen_bonds_accepted": 0, "angle_from_the_leaving_atom": 85}]}, {"point": "saddle 2", "what": "Between the two ends of its descents, Si2–N5 breaks.", "unstable_mode_per_cm": "129i", "that_mode_mostly_changes": ["Si2–N5"], "free_energy_at_25_C_kJ_per_mol": {"ωB97M-V": 1.3, "PBE0-D3(BJ)": 3.9, "r²SCAN-D4": -2.6, "LC-ωPBE-D3(BJ)": 6.0, "CCSD(T)": 4.1, "ωB97M-V in C-PCM": 0.4}, "energy_without_thermal_terms_by_ωB97M-V_kJ_per_mol": -45.9, "centre": "Si2", "centre's_charge": 1.91, "centre's_neighbours": [{"atoms": "Si2–N5", "group": "NH₃, which leaves", "length_ang": 2.515, "bond_order": 0.19, "charge": -0.82, "hydrogen_bonds_accepted": 0}, {"atoms": "Si2–O1", "group": "OH", "length_ang": 1.651, "bond_order": 0.72, "charge": -0.92, "hydrogen_bonds_accepted": 0, "angle_from_the_leaving_atom": 77}, {"atoms": "Si2–O3", "group": "OH", "length_ang": 1.649, "bond_order": 0.73, "charge": -0.92, "hydrogen_bonds_accepted": 0, "angle_from_the_leaving_atom": 82}, {"atoms": "Si2–O4", "group": "OH", "length_ang": 1.649, "bond_order": 0.73, "charge": -0.92, "hydrogen_bonds_accepted": 0, "angle_from_the_leaving_atom": 82}, {"atoms": "Si2–O6", "group": "OH", "length_ang": 1.678, "bond_order": 0.66, "charge": -0.9, "hydrogen_bonds_accepted": 1, "angle_from_the_leaving_atom": 176}], "other_imaginary_modes_counted_as_real_per_cm": ["22i"]}, {"point": "the products' complex", "molecules": "SiH₄O₄ + NH₃ + H₂O", "free_energy_at_25_C_kJ_per_mol": {"ωB97M-V": -35.0, "PBE0-D3(BJ)": -40.2, "r²SCAN-D4": -44.9, "LC-ωPBE-D3(BJ)": -32.7, "CCSD(T)": -34.0, "ωB97M-V in C-PCM": -38.6}, "energy_without_thermal_terms_by_ωB97M-V_kJ_per_mol": -75.2, "centre": "Si2", "centre's_charge": 1.94, "centre's_neighbours": [{"atoms": "Si2–N5", "group": "NH₃, which leaves", "length_ang": 3.684, "bond_order": 0, "charge": -0.82, "hydrogen_bonds_accepted": 1}, {"atoms": "Si2–O1", "group": "OH", "length_ang": 1.618, "bond_order": 0.8, "charge": -0.97, "hydrogen_bonds_accepted": 0}, {"atoms": "Si2–O3", "group": "OH", "length_ang": 1.643, "bond_order": 0.73, "charge": -0.93, "hydrogen_bonds_accepted": 0}, {"atoms": "Si2–O4", "group": "OH", "length_ang": 1.647, "bond_order": 0.72, "charge": -0.93, "hydrogen_bonds_accepted": 0}, {"atoms": "Si2–O6", "group": "OH", "length_ang": 1.636, "bond_order": 0.75, "charge": -0.95, "hydrogen_bonds_accepted": 0}], "imaginary_modes_counted_as_real_per_cm": ["73i", "17i"]}], "barrier": {"at_25_C_kJ_per_mol": {"ωB97M-V": 67.7, "PBE0-D3(BJ)": 59.2, "r²SCAN-D4": 47.7, "LC-ωPBE-D3(BJ)": 64.4, "CCSD(T)": 76.0, "ωB97M-V in C-PCM": 72.3}, "range_over_the_methods_kJ_per_mol": 28.3, "that_range_as_percent_of_ωB97M-V's_barrier": 42, "by_ωB97M-V_it_runs": "from the separate reactants to saddle 1", "its_parts_by_ωB97M-V_kJ_per_mol": {"energy_in_a_vacuum": 36.3, "the_continuum": -21.9, "zero_point_energy": 10.4, "thermal_enthalpy": -7.8, "minus_T_times_entropy": 50.9}, "the_same_rise_by_the_structures'_B3LYP-D4_kJ_per_mol": 70.0}, "rates": [{"celsius": 25, "barrier_by_ωB97M-V_kJ_per_mol": 67.7, "log10_of_the_rate_per_second_in_pure_water": {"ωB97M-V": 0.9, "PBE0-D3(BJ)": 2.4, "r²SCAN-D4": 4.4, "LC-ωPBE-D3(BJ)": 1.5, "CCSD(T)": -0.5, "ωB97M-V in C-PCM": 0.1}}, {"celsius": 80, "barrier_by_ωB97M-V_kJ_per_mol": 77.1, "log10_of_the_rate_per_second_in_pure_water": {"ωB97M-V": 1.5, "PBE0-D3(BJ)": 2.7, "r²SCAN-D4": 4.4, "LC-ωPBE-D3(BJ)": 2.0, "CCSD(T)": 0.2, "ωB97M-V in C-PCM": 0.8}}, {"celsius": 160, "barrier_by_ωB97M-V_kJ_per_mol": 91.0, "log10_of_the_rate_per_second_in_pure_water": {"ωB97M-V": 2.0, "PBE0-D3(BJ)": 3.0, "r²SCAN-D4": 4.4, "LC-ωPBE-D3(BJ)": 2.4, "CCSD(T)": 1.0, "ωB97M-V in C-PCM": 1.4}}], "net_reaction": {"about": "That bond's reaction with the neutral reagent, between separate molecules in the continuum with no explicit water, each at 1 mol/L but for water, which is pure. Against eight measured equilibria, ωB97M-V's net reactions are 28 kJ/mol (109%) too favourable for the four in which HF replaces a borate's OH, and 6 (47%) off on average for the rest.", "smiles": "N[Si](O)(O)O + O >> N + O[Si](O)(O)O", "free_energy_at_25_C_kJ_per_mol": {"ωB97M-V": -44.4, "PBE0-D3(BJ)": -42.2, "r²SCAN-D4": -47.3, "LC-ωPBE-D3(BJ)": -41.1, "CCSD(T)": -44.9, "ωB97M-V in C-PCM": -50.0}, "energy_without_thermal_terms_by_ωB97M-V_kJ_per_mol": -36.4}, "other_saddles_or_held_points": {"about": "These are the structures' own B3LYP-D4 energies, with no thermal terms, above the reactants' complex. None is on the paths above.", "list": [{"between": ["the reactants' complex", "an adduct"], "is_a_saddle": true, "energy_kJ_per_mol": 62.0, "changing_bonds_ang": ["Si–O 2.22"]}, {"between": ["intermediate 1", "an adduct"], "is_a_saddle": true, "energy_kJ_per_mol": 68.8, "changing_bonds_ang": ["O–H 1.23", "O–H 1.20", "O–H 1.48", "O–H 1.05"]}]}, "starts_in_the_search": 13840, "series": ["Si–NH₂, with NH₂ or OH on the centre, in which what changes is the number of OH groups on the centre", "Si(OH)₃ bound to N, in which what changes is the group that leaves", "M(OH)₃–NH₂, in which what changes is the element M", "Si(OH)₃–NH₂ with each etchant"], "structures_ang": {"the separate cluster": ["N -0.417 1.092 0.897", "Si 0.075 -0.104 -0.197", "O 1.586 -0.743 -0.027", "O -1.065 -1.280 -0.042", "O 0.206 0.508 -1.717", "H -0.840 0.843 1.788", "H 0.068 1.985 0.951", "H 1.810 -1.150 0.822", "H -0.874 -2.156 -0.409", "H -0.549 1.004 -2.066"], "the reactants' complex": ["O 0.274 1.583 0.438", "Si -0.514 0.910 -0.819", "O -1.989 0.279 -0.468", "O -0.798 2.119 -1.900", "N 0.380 -0.447 -1.384", "O 0.684 -2.263 0.770", "O 1.082 -0.092 2.386", "H 0.574 0.995 1.185", "H -2.724 0.889 -0.305", "H -0.078 2.733 -2.111", "H -0.028 -0.973 -2.158", "H 1.367 -0.282 -1.588", "H -0.160 -2.717 0.918", "H 0.530 -1.684 -0.025", "H 0.927 -0.953 1.920", "H 0.474 -0.097 3.141"], "saddle 1": ["O 1.192 1.401 -0.737", "Si -0.043 0.362 -0.337", "O -0.595 -0.633 -1.550", "O -0.624 0.263 1.159", "N -1.305 1.700 -0.897", "O 1.378 -0.996 0.168", "O 0.422 -1.520 2.409", "H 2.082 1.064 -0.556", "H -0.252 -1.536 -1.591", "H -0.194 -0.606 1.855", "H -1.185 1.986 -1.875", "H -2.271 1.369 -0.802", "H -1.229 2.549 -0.328", "H 1.674 -1.692 -0.439", "H 1.109 -1.418 1.086", "H -0.158 -2.294 2.435"], "intermediate 1": ["O 1.226 -0.342 -1.304", "Si 0.240 -0.465 0.050", "O 0.413 1.196 0.566", "O -1.420 -0.317 -0.110", "N -0.038 -2.336 -0.535", "O 0.895 -1.151 1.436", "O -1.160 3.263 -0.257", "H 1.568 0.549 -1.463", "H 1.315 1.494 0.751", "H -1.765 0.566 0.085", "H -0.658 -2.847 0.100", "H 0.841 -2.859 -0.577", "H 1.134 -0.508 2.118", "H -0.459 -2.387 -1.466", "H -0.570 2.531 0.054", "H -1.561 3.614 0.552"], "saddle 2": ["O -0.223 -1.139 -0.489", "Si 0.214 0.308 0.176", "O -0.981 1.256 0.803", "O 1.688 0.395 0.910", "N -0.323 -1.107 2.185", "O 0.542 1.155 -1.234", "O 0.025 0.238 -3.781", "H -0.211 -1.164 -1.458", "H -1.323 1.025 1.678", "H 1.765 0.029 1.802", "H -1.288 -1.436 2.099", "H -0.231 -0.711 3.124", "H 0.265 -1.944 2.160", "H 0.802 2.084 -1.151", "H -0.919 0.393 -3.934", "H 0.197 0.618 -2.890"], "the products' complex": ["O 1.047 -0.455 1.361", "Si 1.103 -1.241 -0.053", "O 2.567 -1.960 -0.254", "O -0.004 -2.458 0.011", "N -0.802 1.422 1.634", "O 0.854 -0.271 -1.347", "O -1.457 1.169 -1.442", "H 0.332 0.278 1.498", "H 3.349 -1.394 -0.341", "H -0.147 -2.982 -0.791", "H -1.556 1.186 2.284", "H -1.224 1.541 0.708", "H -0.438 2.334 1.921", "H 0.016 0.252 -1.398", "H -2.216 0.649 -1.749", "H -1.422 1.931 -2.042"]}, "run_times": ["search by a learned potential (OrbMol-v2) plus a model of solvation (16 atoms): 1,195 s on 16 vCPUs (AMD EPYC).", "convergence of saddles, with the descents to their ends, by B3LYP-D4 in C-PCM water, in PySCF, 4 runs (16 atoms): 152 to 341 s each on 4 vCPUs (AMD EPYC).", "relaxation of the lowest candidates by B3LYP-D4 in C-PCM water, in PySCF, 10 runs (3 to 16 atoms): 16 to 229 s each on 4 vCPUs (AMD EPYC, Intel Xeon).", "vibrations by B3LYP-D4 in C-PCM water, in PySCF, 5 runs (16 atoms): 122 to 200 s each on 16 vCPUs (AMD EPYC).", "def2-TZVPD single points in PySCF, in four functionals in SMD water, and in ωB97M-V also in C-PCM and a vacuum, 12 runs (3 to 16 atoms): 14 to 281 s each on 4 vCPUs (AMD EPYC, Intel Xeon).", "search by a learned potential (OrbMol-v2) plus a model of solvation, 5 runs (3 to 10 atoms): 10 to 237 s each on 4 vCPUs (AMD EPYC).", "vibrations by B3LYP-D4 in C-PCM water, in PySCF, 5 runs (3 to 10 atoms): 7 to 106 s each on 4 vCPUs (AMD EPYC)."]}